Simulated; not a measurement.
{"step": "WOF4* → WOF3* + F*", "covered_by": "W*, 23 in the cell, or 18.5 a nm²", "face": "tetragonal WSi₂(112)", "about": "Part of a network of reactions for the thermal atomic layer deposition of WSi2 on itself. The slab was cut from the crystal at rev-vdW-DF2's lattice (a = 3.226, c = 7.858 Å), and is 8.4 Å thick, with its lowest 57% of atoms held and Si outermost. In rev-vdW-DF2 it had the lowest surface energy of 19 endings of 9 low-index faces that aren't polar, each in its smallest cell, at chemical potentials midway between those of the film's equilibria with its two neighbouring solids. In rev-vdW-DF2's tests of this slab with Cl, CO and an adatom, a finer k-mesh than the energies' moved an energy of adsorption by up to 0.005 eV (0.3%), a wider cell (where the site was the same) by 0.04 eV (2.4%), and more held layers by 0.09 eV (5.5%), where the percentages are of those energies' mean size. Its outer atoms shift off their symmetric places, in patterns that lie within 0.02 eV a cell of one another. The film is taken to be this form of the crystal, though it may grow in another, or be amorphous.", "method": "Plane-wave PAW DFT in our DFT code. rev-vdW-DF2 made the structures and vibrations, from starts that learned potentials proposed, and r²SCAN+rVV10, optB88-vdW and RPBE are single points on those structures. optB88-vdW is close kin to rev-vdW-DF2, so their agreement shows little. RPBE has no dispersion, so it binds large fragments too weakly, to the slab and to each other. A star marks what is adsorbed. Energies are electronic, with no zero-point energy unless they say so. PET-MAD ran with D3 dispersion. The slab is W24Si60, with its lowest 48 atoms held, in a cell of 1.24 nm² by 27.5 Å, with a dipole correction. Its k-mesh is 2×2 shifted for structures and 3×3 for energies, which are extrapolated from a Gaussian smearing of 0.2 eV. Each energy had a search for lower electronic states. rev-vdW-DF2's also tested for a magnet, and the other methods have spin only where it found one. In a bond or a structure the slab's atoms are marked (s) and the layer's (l), and z is from the slab's highest atom under the layer alone. Atoms count as bonded within 1.22 times the sum of their covalent radii plus 0.1 Å, and hollows of different stacking aren't told apart. Wavenumbers are with the slab held still, so by the reduced mass the stretch of a bond to one of its atoms is too low, by up to about half where that atom is much the lighter. The layer is held still too, so the stretch of a heavy atom's bond to one of its light atoms can be several times too low. The layer serves as the surface. Its atoms stay near their places in the lowest arrangement found in which all touch the slab, and none of the slab's moves by over about 1.8 Å. Each energy is taken against that layer alone. Whatever the equation names is added to the whole layer. Whether such a layer would form, or last at a process's temperature, isn't tested here. Each reactant and product is at its lowest found, in a cell of its own with the whole layer.", "the_layer_alone_in_rev-vdW-DF2": {"copies_by_their_bonds": {"W to 1 Si": 8, "W to 5 Si and 2 W": 5, "W to 2 Si": 4, "W to 3 Si and 1 W": 3, "W to 2 Si and 1 W": 2, "W to 5 Si and 1 W": 1}, "contacts_of_bonding_length_between_copies": {"W–W": 73}}, "search": "The learned potential PET-MAD began 18 scans and 40 guesses with the bonds half made, and refined the lowest. DFT tried 4 of its lowest paths, and a lower one may exist. Moves between sites are taken to be faster than the step.", "known_errors": ["Against 15 barriers of small molecules on Ru, Rh, Ir and NiAl, derived from measurements (three are those of functionals that match molecular beams, one of them RPBE), the mean absolute error was 0.41 eV (46% of the mean size) in rev-vdW-DF2, 0.50 (55%) in r²SCAN+rVV10, 0.35 (39%) in optB88-vdW and 0.16 (18%) in RPBE. On average rev-vdW-DF2 put the 7 from the gas 0.56 eV (77%) too low, the 5 splittings on the surface 0.29 eV (31%) too low and the 3 recombinations 0.28 eV (22%) too high. In rev-vdW-DF2, 29 differences between them of over 0.2 eV (0.87 on average) were 58% off, and 86% had the right sign. So rev-vdW-DF2 missed our pass mark (0.2 eV and 25%, with differences under 50% off and 85% right in sign). RPBE met it. Trends between faces are barely tested. No measured case had a halogen, a precursor or a large ligand, or was on Mo or a silicide.", "In all 26 whole reactions that were checked against tabulated enthalpies (of metal halides, carbonyls and RuO₄), all four methods put the way from the gaseous precursor to the film too far uphill, by a mean 1.6 to 1.9 eV a molecule (47% to 57% of the mean size). Their spread doesn't show this error, and how it's shared among the steps is unknown.", "That check is of clean faces. Among spectators only two values were checked, water's binding among O on Ru and CO's barrier to burning among O on Rh (with 0.44 of a layer, against the measured 0.5), and the mean absolute error was 0.18 eV (20% of the mean size) in rev-vdW-DF2, 0.33 (37%) in r²SCAN+rVV10, 0.18 (21%) in optB88-vdW and 0.27 (30%) in RPBE. These are too few for a pass.", "A lower arrangement may exist. A fragment that is no step's reactant has seldom had such a start.", "Of 161 random states and tops on covered faces, a search twice as long from another seed found one lower by over 0.1 eV for 29 (18%), by 1.12 eV at most, and only a higher one for 25. It found one for 1 of the 2 that had none.", "In 14 random cases with no spin in the narrower cells, VASP's r²SCAN+rVV10 gave the saddles' heights over their two ends within 0.008 eV of this program's on average (1.0% of their mean size), and 0.04 eV at worst."], "outcome": "On the lowest proposed path DFT couldn't converge this step's saddle, so the barrier is only an estimate, which may be too high or too low. The top is no stationary point: DFT relaxed it with its reacting coordinates held where PET-MAD's path was highest, and with springs on any other bond within the adsorbate that was about to part. ", "top_above_the_reactants_eV": {"clean": {"rev-vdW-DF2": 0.03, "r²SCAN+rVV10": -0.23, "optB88-vdW": 0.07, "RPBE": 0.45}}, "top_above_the_free_molecule_eV": {"clean": {"rev-vdW-DF2": -0.53, "r²SCAN+rVV10": -0.85, "optB88-vdW": -0.63, "RPBE": 0.43}}, "in_rev-vdW-DF2": {"apart": {"WOF4*": "W to 5 W; F to 1 W (×3); O to 1 W"}, "at_the_top": {"bonds_to_the_slab_Å": {"W1–W(l)": [2.72, 2.83, 2.9, 3.33, 3.38], "F2–W(l)": [2.06], "F3–W(l)": [1.91], "F4–W(l)": [2.14], "O6–W(l)": [1.97]}, "own_bonds_Å": {"W1–F2": 2.08, "W1–F4": 2.02, "W1–F5": 1.91, "W1–O6": 1.83}, "bader_charge_e": -1.79, "bader_charges_e": {"W1": 1.85, "F2": -0.7, "F3": -0.67, "F4": -0.67, "F5": -0.61, "O6": -0.98}, "work_function_eV": {"the_layer_alone": 4.53, "with_it": 5.11}, "wavenumbers_cm-1": "55i 65 81 103 125 138 165 177 233 252 325 385 415 477 512 570 597 688", "structure_Å": "W1 0.00 0.00 3.86; F2 1.46 -1.47 4.08; F3 -2.12 -1.46 4.20; F4 -1.48 1.35 4.09; F5 -0.33 -0.57 5.65; O6 1.35 1.23 3.89; W(l) 1.44 1.69 1.98; W(l) 2.46 -1.71 2.29; W(l) -1.51 1.46 1.96; W(l) -0.21 -0.83 1.27; W(l) -2.13 -2.09 2.40"}}, "notes": ["WOF4* is bound differently on the clean face (W to 1 Si), so the two faces' values are of unlike states.", "On the clean face, the saddle's mode hardly changes the reacting W–F distance, so it's mainly another motion, such as a turn, a slide or an approach to the slab.", "The two faces' tops are bound in unlike ways, so their difference includes a change of path.", "Where a top lies below the reactants or the products, the barrier is only the rise to the higher of those."], "doubts": ["Some of these results are doubtful; see the notes after them."], "notes_on_the_results": {"doubts": ["In rev-vdW-DF2 2 of 5 starts of WOF4* didn't stay as they were. The lowest of those became WOF3* + F*, 0.22 eV below the given state, which may be short-lived.", "On PET-MAD 34 of 112 starts of WOF4* broke up, so it may split as it lands. Its state is only the lowest that stayed whole.", "The layer itself may not last. In rev-vdW-DF2 a structure of it in which a copy rose out of contact with the slab lay 0.14 eV lower, and was set aside."]}, "run_times": ["a search for a fragment's layers with the learned potential PET-MAD (112 atoms): 5,081 s on 16 vCPUs (AMD EPYC).", "anneals by molecular dynamics, and relaxations with a learned potential, and not DFT (107 atoms): 39 s on one shared H100.", "relaxations with a learned potential, and not DFT (107 atoms): 2 s on one shared H100.", "rev-vdW-DF2 relaxation of a slab in our DFT code, 5 runs (107 atoms): 163 to 256 s each on 16 vCPUs (AMD EPYC, Intel Xeon).", "rev-vdW-DF2 single point on a slab in our DFT code, with a search for lower electronic states, 4 runs (107 to 113 atoms): 27 to 669 s each on 16 vCPUs (AMD EPYC, Intel Xeon).", "a search for a fragment's poses with the learned potential PET-MAD (113 atoms): 1,685 s on 16 vCPUs (Intel Xeon).", "a search for a step's saddles with the learned potential PET-MAD (113 atoms): 1,042 s on 16 vCPUs (Intel Xeon).", "rev-vdW-DF2 search for a saddle and its ends in our DFT code, with the learned potential PET-MAD choosing the steps (113 atoms): 8,059 s on 16 vCPUs (Intel Xeon).", "r²SCAN+rVV10 single point on a slab in our DFT code, with a search for lower electronic states, 2 runs (107 to 113 atoms): 396 to 553 s each on 16 vCPUs (Intel Xeon).", "optB88-vdW single point on a slab in our DFT code, with a search for lower electronic states, 2 runs (107 to 113 atoms): 53 to 111 s each on 16 vCPUs (AMD EPYC, Intel Xeon).", "RPBE single point on a slab in our DFT code, with a search for lower electronic states, 2 runs (107 to 113 atoms): 47 to 92 s each on 16 vCPUs (AMD EPYC, Intel Xeon).", "rev-vdW-DF2 force constants of an adsorbate by finite differences in our DFT code (113 atoms): 552 s on 16 vCPUs (AMD EPYC)."]}